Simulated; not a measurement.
{"formula": "K2SiTe3O12", "space_group": "R-3m", "property": "electric field gradients and quadrupole couplings", "method": {"name": "r²SCAN", "program": "dft", "known_error": "In our tests on 74 crystals, 83 quadrupole couplings of various elements lay typically 10% from the measured ones, and within 25% four times in five, though small ones can be far off."}, "notes": ["The gradients are for atoms at rest. Vzz is the tensor's principal value of largest size. A coupling is the size of eQVzz/h, for the isotope's tabulated quadrupole moment Q (Stone, IAEA, INDC(NDS)-0833, 2021). A site's number counts its element's sites in the structure's order.", "Spin–orbit coupling is left out, which can move the gradients at and beside Te. In our tests it moved some heavy elements' by next to nothing, and Bi's in Bi₂Se₃ by over half.", "The remaining notes are on the crystal's structure and ground state.", "The gap in r²SCAN is typically 20 to 30% too narrow, by our tests."], "values": {"sites": {"K": {"Vzz_1e21_V_per_m2": 0.35, "asymmetry": 0.0, "Vzz_axis": "along c", "isotope": "39K", "quadrupole_coupling_size_MHz": 0.511, "highest_NQR_line_MHz": 0.255}, "Si": {"Vzz_1e21_V_per_m2": -0.24, "asymmetry": 0.0}, "Te": {"Vzz_1e21_V_per_m2": -16.3, "asymmetry": 0.12}, "O1": {"Vzz_1e21_V_per_m2": 14.8, "asymmetry": 0.36, "isotope": "17O", "quadrupole_coupling_size_MHz": 9.14, "highest_NQR_line_MHz": 2.68}, "O2": {"Vzz_1e21_V_per_m2": 13.2, "asymmetry": 0.69, "isotope": "17O", "quadrupole_coupling_size_MHz": 8.19, "highest_NQR_line_MHz": 2.28}}}, "structure": {"cell": {"a": 7.083, "c": 16.441}, "sites": [["K", "6c", 0, 0, 0.3642], ["Si", "3a", 0, 0, 0], ["Te", "9d", 0.5, 0, 0.5], ["O", "18h", 0.1221, 0.8779, 0.9418], ["O", "18h", 0.132, 0.868, 0.1996]], "relaxed_in": "r²SCAN", "starting_structure": "a guess, made by putting other elements into another crystal's structure, and relaxing or resizing it with learned potentials"}, "ground_state": {"method": "r²SCAN", "program": "dft", "energy_above_hull_meV_per_atom": 0, "magnetic_order": "none"}, "run_times": {"this_property": ["r²SCAN single point with electric field gradients (18 atoms, 196 k-points): 18 s on 4 vCPUs (Intel Xeon)."]}}